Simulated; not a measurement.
{"formula": "YNbO2(SeO3)2", "space_group": "Cmce", "property": "band gap", "method": {"name": "HSE06, without phonons or spin–orbit coupling, but for the values that name the coupling", "program": "dft", "known_error": "In our tests on 25 oxides of early transition metals to which it gave 2 to 4 eV, HSE06 missed the measured gap, mostly an edge of absorption, by 0.4 eV on average, and was usually too wide."}, "notes": ["Coordinates of k are in the reciprocal axes of the conventional cell."], "values": {"band_gap_eV": 3.83, "gap_type": "indirect, but nearly direct", "valence_top_at": "Γ", "conduction_bottom_at": "zone-boundary point k = (0, 1, 0)", "least_direct_gap_eV": 3.86, "least_direct_gap_at": "Γ", "band_gap_with_spin_orbit_eV": 3.82}, "structure": {"cell": {"a": 7.582, "b": 7.964, "c": 21.573}, "sites": [["Y", "8d", 0.246, 0, 0], ["Nb", "8e", 0.25, -0.0016, 0.25], ["Se", "8f", 0, 0.147, 0.1326], ["Se", "8f", 0, 0.1851, 0.4026], ["O", "8e", 0.25, 0.2729, 0.25], ["O", "8f", 0, 0.0138, 0.5655], ["O", "8f", 0, 0.0241, 0.2713], ["O", "8f", 0, 0.0753, 0.0581], ["O", "16g", 0.1759, 0.0295, 0.1581], ["O", "16g", 0.1753, 0.2469, 0.9459]], "relaxed_in": "r²SCAN", "starting_structure": "a calculated one from the Materials Cloud three-dimensional crystals database, as copied in the data set Massive Atomic Diversity"}, "ground_state": {"method": "r²SCAN", "program": "dft", "energy_above_hull_meV_per_atom": 0, "band_gap_eV": 2.79, "magnetic_order": "none"}, "notes_on_the_results": {"notes": ["The gap with spin–orbit coupling is HSE06's, less the 0.01 eV that the coupling takes from the gap in r²SCAN on this structure."]}, "run_times": {"this_property": ["HSE06 single point with band energies (48 atoms, 18 k-points, bands at 2 k-points): 64 s on 32 vCPUs (AMD EPYC).", "r²SCAN+SOC single point with band energies (48 atoms, 18 k-points, with a search for the band edges over many further k-points): 69 s on 16 vCPUs (AMD EPYC).", "Together these used 53 vCPU-minutes.", "Of these, the runs added for a study of the band edges with spin–orbit coupling (methods run: r²SCAN+SOC) used 18 vCPU-minutes.", "A calculation may also rest on runs that weren't added for it."]}}